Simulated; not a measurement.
{"material": "Hf0.5Zr0.5O2 with La on 12.5% of the cation sites, Ce on 6.25% of the cation sites and compensating vacancies on 3.12% of the O sites, stress-free", "series": ["Hf0.5Zr0.5O2 with 4 X on cation sites, 2 Ce on cation sites and 2 anion vacancies, in a cell of 32 formula units, stress-free: the element X changes", "Hf0.5Zr0.5O2 with 4 La on cation sites, 2 X on cation sites and 2 anion vacancies, in a cell of 32 formula units, stress-free: the element X changes", "Hf0.5Zr0.5O2 with 2n La on cation sites, n Ce on cation sites and n anion vacancies, in a cell of 32 formula units, stress-free: the number n changes", "Fluorite oxides with 4 La on cation sites, 2 Ce on cation sites and 2 anion vacancies, in a cell of 32 formula units, stress-free: the host changes"], "method": "Plane-wave PAW DFT in our DFT code, with static nuclei, in a neutral periodic cell of 32 formula units, Hf13Zr13La4Ce2O62. Structures were searched with the learned potential PET-MAD, which also proposed the steps, and relaxed on r²SCAN+rVV10's forces at the k-point (¼, ¼, ¼). Values in r²SCAN, PBEsol and LDA are each relaxed again in that functional, on its own lattice, and HSE06's are single points on the r²SCAN+rVV10 structures. Energies, gaps and charges are taken on four k-points that include Γ, after a search for lower electronic states, which also tries spin in the main method, and in the others if the gap is narrow. A gap is between the last filled and the first empty level there, a defect's included. The smooth cutoff is centred at 570 eV, or 510 eV in HSE06. The cell's edges are free and its angles held. The polar phase's long axis is a, its polar and spacer layers alternate along b, and its polar axis is c. Space groups are those of the pure oxides. The starting state was tested for a plateau by relaxing its atoms further, towards 0.001 eV/Å, and then its cell if they moved, and any fall of over 0.5 meV per formula unit was kept. The reversed states and any minimum on a route weren't tested so. The cations are in one fixed quasi-random arrangement. Coordinations are Hoppe's effective ones, with their weighted bond lengths. The dopants' and vacancies' sites aren't searched again in the reversed state, so it can differ in energy. Uniform reversal is a climbing elastic band on which the rows of anions along c are held in step, as is the ions' net shift along a and b. The atoms are otherwise free. A barrier is its top over the starting state. That top wasn't tested for a second unstable direction, so a lower way may lie beside it. The polarisation is half the charge that a reversal moves along c, by Berry phases. Those phases, and the images' and the reversed state's energies, are at (¼, ¼, ¼). The steepest slope is the field along c at which the band's own path would run downhill throughout. Nothing is relaxed in a field, so it only estimates the intrinsic coercive field. Real films switch by nuclei and moving walls, at lower fields.", "known_errors": ["The checks against measurements give mean differences, for r²SCAN+rVV10 unless another method is named. Our marks were set beforehand. A value's is in brackets, and changes between compositions or stresses have to be within 50% of their size, with 80% going the right way.", "The polarisation by the tetragonal route, against spontaneous ones inferred from Y-doped HfO2 films: 12% off on 3 values (mark 20%). This met our marks.", "That polarisation, against √3 times the remanent one of (111) HfO2 films with Ce, Y or Zr: 2.1 times as large on 5 values (mark 20%); the changes are 46% off; 2 of 2 go the right way. This missed our marks. A remanent value counts only the part of a film that is polar and switches.", "The steepest slope of a uniform reversal's energy against its polarisation, on the route where it's least, against the coercive fields along c of (111) HfO2 films with Ce, Y or Zr: 7.7 times as large on 5 values (mark 50%). This missed our marks. Films switch by nuclei and moving walls.", "Barriers have no measured values. Other dopants weren't checked, nor the effects of vacancies or strain.", "VASP's r²SCAN+rVV10 differs by 4% on 22 barriers (of 74 meV per formula unit on average).", "In undoped crystals, on 24 barriers (of 106 meV per formula unit on average), the differences from the RPA are 5% for r²SCAN+rVV10, 7% for r²SCAN, 5% for PBEsol, 9% for LDA and 12% for HSE06.", "The free path is searched twice, the second time harder, and the lower sound one is kept. ", "Our DFT code warns that the Berry phases' mesh is coarse, but 2×2×4 k-points changed 15 polarisations by 0.3% at most.", "Another quasi-random arrangement of the dopants changed 48 uniform barriers by 11% on average, and 37 meV per formula unit at most."], "doubts": ["Some of these results are doubtful; see the notes after them."], "starting_state": {"r²SCAN+rVV10": {"a_b_c_A": [5.277, 5.169, 5.173], "volume_per_cation_site_A3": 35.27, "by_element": {"La": {"coordination": 7.1, "bond_A": 2.425, "bader_charge_e": 2.15}, "Hf": {"coordination": 6.6, "bond_A": 2.136, "bader_charge_e": 2.72}, "Zr": {"coordination": 6.4, "bond_A": 2.139, "bader_charge_e": 2.68}, "Ce": {"coordination": 7.4, "bond_A": 2.324, "bader_charge_e": 2.4}, "O": {"coordination": 3.3, "bond_A": 2.162, "bader_charge_e": -1.35}}, "mean_anion_shifts_from_fluorite_A": {"tetragonal_along_a": 0.271, "polar_along_c": 0.182, "antipolar_along_c": 0.194}}, "gap_eV": {"r²SCAN+rVV10": 1.96, "HSE06": 3.42}}, "uniform_reversal": {"by the tetragonal structure": {"motion": "The threefold oxygens go back through their fluorite sites, and the same layers end polar.", "no_band_to_a_reversed_state": "In r²SCAN+rVV10 the reversed state relaxed to a structure nearer to the tetragonal phase. It ended 0.29 Å rms from the pure tetragonal phase, with 3 atoms over 0.7 Å from its sites, and 16% of the way to the polar phase.", "r²SCAN+rVV10": {"tetragonal_minimum": "a distorted one, in which only 51% of the Hf and Zr that could have eight bonds keep them", "anions'_mean_travel_against_the_cations_A": 0.104, "effective_charge_of_an_anion_over_that_travel_e": -1.95, "images": {"charge_switched_uC_per_cm2": [0.0, 2.8, 5.8, 9.6, 12.0, 15.0, 17.8], "energy_meV_per_formula_unit": [0.0, 2.4, 6.4, 7.9, 6.6, 3.1, 1.2], "largest_force_left_eV_per_A": 0.05}}, "top": {"r²SCAN+rVV10": {"a_b_c_A": [5.266, 5.171, 5.176], "volume_per_cation_site_A3": 35.24, "by_element": {"La": {"coordination": 7.4, "bond_A": 2.431, "bader_charge_e": 2.15}, "Hf": {"coordination": 6.4, "bond_A": 2.129, "bader_charge_e": 2.72}, "Zr": {"coordination": 6.4, "bond_A": 2.139, "bader_charge_e": 2.68}, "Ce": {"coordination": 7.6, "bond_A": 2.33, "bader_charge_e": 2.41}, "O": {"coordination": 3.2, "bond_A": 2.161, "bader_charge_e": -1.35}}, "mean_anion_shifts_from_fluorite_A": {"tetragonal_along_a": 0.244, "polar_along_c": 0.123, "antipolar_along_c": 0.122}}, "gap_eV": {"r²SCAN+rVV10": 1.94, "HSE06": 3.39}}}, "with the layers changing roles": {"motion": "The spacer layers turn polar as the polar ones turn into spacers. Halfway is the Pbcn structure, or the tetragonal one where the antipolar shift vanishes.", "no_band_to_a_reversed_state": "In r²SCAN+rVV10 the reversed state distorted past our own limits for counting it as that phase, or changed its variant. It ended 0.36 Å rms from the pure polar phase, with 6 atoms over 0.7 Å from its sites, and 48% of the way to the tetragonal phase."}, "across the cation planes": {"motion": "The threefold oxygens go on through a plane of cations, by the Pbcm structure. That moves charge the opposite way to the other two routes.", "no_band_to_a_reversed_state": "In r²SCAN+rVV10 the reversed state relaxed to a structure nearer to the tetragonal phase. It ended 0.42 Å rms from the pure tetragonal phase, with 5 atoms over 0.7 Å from its sites, and 26% of the way to the antipolar phase."}}, "notes_on_the_results": {"doubts": ["The cell that is listed as the polar phase is strongly distorted, and lies 36% of the way to the tetragonal phase. The other energies count from it."]}, "run_times": ["tighter r²SCAN+rVV10 relaxations of the phases in our DFT code, 12 runs (94 atoms): 82 to 442 s each on 8 vCPUs (Intel Xeon).", "one route's r²SCAN+rVV10 relaxations and elastic bands in our DFT code, with starts and steps from PET-MAD, 3 runs (94 atoms): 566 to 1,798 s each on 8 vCPUs (Intel Xeon).", "r²SCAN+rVV10 single points in our DFT code, with a search for lower electronic states and Bader charges (94 atoms): 1,561 s on 8 vCPUs (AMD EPYC).", "the phases, bands and saddle relaxed again in r²SCAN, in our DFT code, with steps from PET-MAD (94 atoms): 272 s on 8 vCPUs (AMD EPYC).", "tighter r²SCAN relaxations of the phases in our DFT code (94 atoms): 681 s on 8 vCPUs (Intel Xeon).", "r²SCAN single points in our DFT code, with a search for lower electronic states (94 atoms): 749 s on 8 vCPUs (Intel Xeon).", "the phases, bands and saddle relaxed again in PBEsol, in our DFT code, with steps from PET-MAD (94 atoms): 259 s on 8 vCPUs (AMD EPYC).", "tighter PBEsol relaxations of the phases in our DFT code (94 atoms): 464 s on 8 vCPUs (Intel Xeon).", "PBEsol single points in our DFT code, with a search for lower electronic states (94 atoms): 490 s on 8 vCPUs (Intel Xeon).", "the phases, bands and saddle relaxed again in LDA, in our DFT code, with steps from PET-MAD (94 atoms): 672 s on 8 vCPUs (Intel Xeon).", "tighter LDA relaxations of the phases in our DFT code (94 atoms): 233 s on 8 vCPUs (AMD EPYC).", "LDA single points in our DFT code, with a search for lower electronic states (94 atoms): 633 s on 8 vCPUs (Intel Xeon).", "HSE06 single points in our DFT code, with a search for lower electronic states (94 atoms): 3,908 s on 16 vCPUs (Intel Xeon).", "r²SCAN+rVV10 single points in our DFT code, with a search for lower electronic states and Berry phases (94 atoms): 944 s on 8 vCPUs (Intel Xeon).", "r²SCAN+rVV10 single points in our DFT code, with a search for lower electronic states, 2 runs (94 atoms): 326 to 529 s each on 8 vCPUs (Intel Xeon)."]}